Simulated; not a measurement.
{"formula": "Mg2Rh2Si", "space_group": "P4/mbm", "property": "optical response and colour of a metal", "method": {"name": "r²SCAN", "program": "dft", "known_error": "In our tests on 21 metals, its reflectance near 633 nm missed the measured one by 4 percentage points in the median, but by 19 to 28 in copper, TiN and AuAl₂, and in an earlier test by 38 in VN."}, "notes": ["The spectrum is that of independent particles, without local fields or spin–orbit coupling. The free electrons' damping isn't calculated, but taken as 0.1 eV. The transitions between bands are smeared by 0.1 eV, and their lifetimes, which would smooth peaks and dips, are left out.", "A reflectance is a flat surface's at normal incidence, and the colour is that of its mirror reflection in daylight. They and ε are means over polarisations. The film is free-standing and has that mean ε, and the sunlight is AM1.5G. The sphere is far smaller than the wavelength, and a value for a range is a mean over photon energy.", "The lowest plasmon is taken as the first energy at which ε₁ rises through zero with an ε₂ under 2, or under 5 if that zero is sharp. The strongest peak of energy loss can lie far higher. Over 8 eV ε₁ often grazes zero, so the plasmon can be many eV wide, and another zero could have counted. Its energy hasn't been tested against measurement."], "values": {"unscreened_plasma_energy_of_free_electrons_eV": 4.9, "least_unscreened_plasma_energy_over_polarisations_eV": 3.78, "polarisation_of_plasmon_and_onset": "along c", "lowest_plasmon_eV": 9.22, "interband_onset_eV": null, "reflectance_percent": {"450 nm": 46, "550 nm": 50, "633 nm": 52, "650 nm": 52}, "permittivity_at_633_nm": {"ε1": 6.6, "ε2": 15}, "interband_ε2": {"0.5 eV": 8.9, "0.75 eV": 9.1, "1 eV": 11, "1.25 eV": 6.9, "1.5 eV": 7.1, "2 eV": 14, "3 eV": 15, "5 eV": 7.8}, "colour_CIELAB": {"L*": 76, "a*": 0, "b*": 4, "C*": 4}, "sunlight_absorbed_by_an_opaque_piece_percent": 47, "daylight_through_a_10_nm_film_percent": 31, "width_of_hyperbolic_range_eV": 0.51, "absorption_of_a_small_sphere_in_water_um2_per_um3": {"400 to 700 nm": 20, "700 to 1350 nm": 5.7}, "mean_interband_ε2_from_800_to_2500_nm": 8.7}, "structure": {"cell": {"a": 6.091, "c": 4.291}, "sites": [["Mg", "4g", 0.1643, 0.6643, 0], ["Rh", "4h", 0.3474, 0.8474, 0.5], ["Si", "2b", 0, 0, 0.5]], "relaxed_in": "r²SCAN", "starting_structure": "a calculated one from the Open Quantum Materials Database"}, "ground_state": {"method": "r²SCAN", "program": "dft", "energy_above_hull_meV_per_atom": 12, "magnetic_order": "none"}, "notes_on_the_results": {"notes": ["The free electrons' plasma energy is 4.90 eV (3.8 across c and 6.6 along c). The plasmon is given for light polarised along c, where the crystal conducts best. That polarisation's ε₁ first rises through zero at 3.09 eV, but with an ε₂ of 4.1 that is too damped to count as a plasmon. With such a loss a zero counts only if its width is under a fifth of its energy, and this one's width is 1.46 eV. The lowest zero that is sharp, or has little loss, is the plasmon at 9.22 eV.", "Up to 8 eV, the mean ε₂ of the transitions between bands has local peaks of 12 at 0.9 eV and 16 at 2.5 eV. For light polarised along c, the ε₂ of the transitions between bands is already over 1 at 0.3 eV, the lowest energy that is looked at, so no onset is given. A clear window, in which it stays under 1 just above the plasmon, is looked for only where the plasmon lies under 5 eV.", "At 633 nm, by axis, ε is 13 + 19i across c and −7.0 + 7.9i along c. Depending on the polarisation, it reflects 47% across c and 62% along c, a contrast of 15 points.", "The absorption of a small sphere of it in water has no strong, clear peak between 0.5 and 5 eV, but rises to 59 μm² per μm³ by 5 eV. The sphere's plasmon needs ε₁ near −3.5 and a small ε₂.", "From 1.26 eV to 1.77 eV the crystal is hyperbolic: ε₁ is negative for one polarisation and positive for another, and in both larger in size than ε₂. The loss matters least at 1.60 eV, where ε is 14 + 8.8i across c and −11 + 6.5i along c. Its lower end is set by the positive ε₁, and just beyond it ε is 7.5 + 7.5i across c. Its upper end is set by the negative ε₁, and just beyond it ε is −7.6 + 7.8i along c."]}, "run_times": {"this_property": ["r²SCAN single point with independent-particle optics (10 atoms, 350 k-points, 175-point k-mesh for the optics, 129 bands, k·p interpolation between the k-points): 72 s on 4 vCPUs (AMD EPYC)."]}}